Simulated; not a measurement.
{"formula": "Mg3Co2P2", "space_group": "Cmcm", "property": "band gap", "method": {"name": "HSE06, without phonons or spin–orbit coupling", "program": "dft", "known_error": "In our tests HSE06 closed several narrow gaps, of up to 0.3 eV, and an optical one of 0.75 eV. A zero can also be false where the real crystal has a lower symmetry."}, "notes": ["The remaining notes are on the crystal's structure and ground state.", "r²SCAN puts the magnetic metals Cr, Fe and Co too low in energy beside many of their compounds, so one that has been made can seem unstable, most of all where that element is among its competing phases."], "structure": {"cell": {"a": 3.673, "b": 9.474, "c": 11.622}, "sites": [["Mg", "4c", 0, 0.0129, 0.25], ["Mg", "8f", 0, 0.2785, 0.6045], ["Co", "8f", 0, 0.4331, 0.0868], ["P", "4a", 0, 0, 0], ["P", "4c", 0, 0.3061, 0.25]], "relaxed_in": "r²SCAN", "starting_structure": "a calculated one from the Open Quantum Materials Database"}, "values": {"band_gap_eV": 0.0}, "ground_state": {"method": "r²SCAN", "program": "dft", "energy_above_hull_meV_per_atom": 96, "band_gap_eV": 0.0, "magnetic_order": "none"}, "run_times": {"this_property": ["HSE06 single point with band energies (14 atoms, 96 k-points, bands at 9 k-points): 36 s on 16 vCPUs (AMD EPYC)."]}}